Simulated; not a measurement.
{"formula": "Y2Rh2Si", "space_group": "C2/c", "property": "band gap", "method": {"name": "HSE06, without phonons or spin–orbit coupling", "program": "dft", "known_error": "In our tests HSE06 closed several narrow gaps, of up to 0.3 eV, and an optical one of 0.75 eV. A zero can also be false where the real crystal has a lower symmetry."}, "structure": {"cell": {"a": 9.87, "b": 5.412, "c": 7.47, "beta": 102.77}, "sites": [["Y", "8f", 0.1489, 0.1375, 0.1491], ["Rh", "8f", 0.1268, 0.3698, 0.5046], ["Si", "4e", 0, 0.6259, 0.25]], "relaxed_in": "r²SCAN", "starting_structure": "a calculated one from the Alexandria database"}, "values": {"band_gap_eV": 0.0}, "ground_state": {"method": "r²SCAN", "program": "dft", "energy_above_hull_meV_per_atom": 45, "band_gap_eV": 0.0, "magnetic_order": "none"}, "run_times": {"this_property": ["HSE06 single point with band energies (10 atoms, 75 k-points, bands at 13 k-points): 26 s on 16 vCPUs (AMD EPYC)."]}}